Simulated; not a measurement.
{"formula": "Fe2Mo3O8", "space_group": "Cmc2_1", "property": "the gap in a hybrid made for molecules, with unscreened exchange at long range", "method": {"name": "a long-range corrected hybrid, starting from the crystal as relaxed in r²SCAN+U (U = 2.5 eV on Fe and 2.7 eV on Mo)", "program": "dft", "settings": {"hybrid": "LC-wPBE"}, "run_in": "LC-ωPBE", "as_run": ["The DFT code calculated the crystal as relaxed in r²SCAN+U, with no atom moved and in its magnetic order, in LC-ωPBE, which has no exact exchange at short range and 100% at long range, on PBE."], "in_general": "CAM-B3LYP (Yanai et al., 2004) and LC-ωPBE (Vydrov and Scuseria, 2006) lack a crystal's screening. Spin–orbit coupling and zero-point motion are left out. Allowing for those, in our tests CAM-B3LYP's gaps were 1 to 3 eV too wide in semiconductors and main-group oxides, and LC-ωPBE's 4 to 5, reaching 5 and 7 with partly filled d shells. CAM-B3LYP was within about 1 eV in alkali halides and alkaline-earth fluorides. The DFT code gives the levels and the moments. Our own scripts find the band edges, taking levels between the k-mesh's points from a like hybrid of shorter range."}, "notes": ["The DFT code calculated the crystal as relaxed in r²SCAN+U, with no atom moved and in its magnetic order, in LC-ωPBE, which has no exact exchange at short range and 100% at long range, on PBE."], "values": {"band_gap_by_LC-ωPBE_in_eV": 7.67}, "structure": {"cell": {"a": 5.778, "b": 10.014, "c": 10.13}, "sites": [["Fe", "4a", 0, 0.1684, 0], ["Fe", "4a", 0, 0.1685, 0.4403], ["Mo", "4a", 0, 0.3548, 0.7371], ["Mo", "8b", 0.2182, 0.4275, 0.2373], ["O", "4a", 0, 0.0152, 0.8528], ["O", "4a", 0, 0.1654, 0.6345], ["O", "4a", 0, 0.3333, 0.1218], ["O", "4a", 0, 0.4996, 0.3775], ["O", "8b", 0.2342, 0.2449, 0.8471], ["O", "8b", 0.2496, 0.0826, 0.1229]], "relaxed_in": "r²SCAN+U (U = 2.5 eV on Fe and 2.7 eV on Mo)", "starting_structure": "a measured one from the Crystallography Open Database"}, "notes_on_the_results": {"notes": ["Band gap (LC-ωPBE): 7.67 eV, indirect, from a point near k = (0.27, 0, 0) to the zone-boundary point k = (0.5, 0.5, 0.5). The least direct gap is 7.74 eV, at a point near k = (0.22, 0, 0). r²SCAN+U's own gap is 1.56 eV, from a point near k = (0.27, 0, 0) to Γ, and its least direct gap is 1.58 eV. Here k is in the reciprocal axes of the conventional cell.", "Moments in LC-ωPBE: Fe2 3.30 (3.31 before), Fe1 3.44 (3.45 before) μB, with a net moment of 0.00 μB per formula unit."]}, "run_times": {"this_calculation": ["LC-ωPBE single point (26 atoms, 24 k-points, spin-polarised): 31 min on 16 vCPUs (Intel Xeon).", "The DFT code, double-range-separated hybrid single point with band energies (26 atoms, 24 k-points, bands at 5 k-points, spin-polarised): 29 min on 16 vCPUs (Intel Xeon).", "Together these used 16 vCPU-hours."]}}